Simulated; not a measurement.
{"material": "amorphous Si₆₃H₂₇C₁₀ at 2.323 g/cm³", "family": "covalent amorphous films", "design": {"base": "Si", "second": "C", "second_percent": 10, "third": "H", "third_percent": 27, "fourth": null, "fourth_percent": 0, "packing": 104}, "nominal_atomic_percent": {"C": 10.0, "H": 27.0, "Si": 63.0}, "method": "One cell of this glass, which learned potentials quenched from the melt and DFT then relaxed. One cell's values scatter about the glass's. Springs hindered gas molecules from forming while it was hot, and where there is Si they also hinder any O from bonding to C or H. The density is an input. So fast a quench leaves far more dangling bonds than a real film has, and the composition may really crystallise or unmix. VASP then calculated the cells in r²SCAN+rVV10 at one k-point, without spin. A cell counts as relaxed if no force is over 0.15 eV/Å. A learned potential proposes how the ions follow a strain or a field, and directions in which it slides are pinned. That can leave one cell's modulus a fifth too high. The moduli are Voigt's averages, an upper bound. Neighbours are counted within 0.4 Å of the sum of their covalent radii but not across four-membered rings, and their means are over the atoms other than hydrogen. The mean bond length averages each kind of bond's median, and leaves out bonds to hydrogen. The formation energy is from the elements' crystals and molecules, whose runs had their own cutoff and k-meshes, with no correction. The electrons' responses are plain r²SCAN's. The spectrum is of independent electrons on a finer mesh, with the empty bands raised by HSE06's shift. The index is at 633 nm, from ε∞ in a finite field, with that spectrum's dispersion. A defect's absorption can pull a cell's index below √ε∞.", "check_against_measurements": {"summary": "Against measurements on deposited films, at their measured densities, this method's mean error, and its root-mean-square error in a change, were: Young's modulus 15% high and 31% (9 cases, and 4 with no value); index 31% high and 76% (10 cases, and 7 with no value); dielectric constant κ 4% low and 23% (13 cases, and 1 with no value). Over amorphous materials of all sorts, they were 1% high and 2% for 50 bond lengths, and 1% high and 13% for 53 coordination numbers. The index did no better than predicting no change. No formation energy or thermal conductivity was compared.", "properties": {"Young's modulus": {"bar": "missed, with an error in a change of 31%, against a bar of 22% and 143% for predicting no change", "least_change_taken_as_resolved": "37%"}, "dielectric constant κ": {"bar": "missed, with an error in a change of 23%, against a bar of 15% and 40% for predicting no change", "least_change_taken_as_resolved": "27%"}, "mean bond length": {"bar": "missed, with an error in a change of 2.7% among films, against a bar of 2% and 22% for predicting no change", "least_change_taken_as_resolved": "4%"}, "mean coordination number": {"bar": "missed, with an error in a change of 13% (15% among films), against a bar of 10% and 69% for predicting no change", "least_change_taken_as_resolved": "17%"}}, "failed": {"refractive index": "an error in a change of 76%, against a bar of 3.5% and 18% for predicting no change"}}, "caution": "Some of these results are doubtful; see the notes after them.", "atoms_in_the_cell": {"C": 12, "H": 34, "Si": 78}, "density_g_per_cm3": 2.323, "youngs_modulus_gpa": 110.282, "mean_coordination": 4.044, "mean_bond_length_angstrom": 2.251, "formation_energy_ev_per_atom": 0.186, "pressure_gpa": 5.411, "bulk_modulus_gpa": 78.85, "shear_modulus_gpa": 43.525, "failures": [], "structure_from_the_learned_potential": {"cubic_cell_side_angstrom": 11.919, "positions_angstrom": {"C": [[11.051, 0.211, 2.374], [8.421, 1.983, 3.285], [6.492, 4.961, 7.643], [8.625, 3.049, 8.646], [4.797, 2.324, 2.436], [4.768, 2.843, 3.854], [9.782, 1.403, 6.771], [10.24, 1.407, 5.31], [8.932, 4.051, 5.809], [6.792, 2.137, 6.368], [5.939, 11.42, 2.727], [0.182, 1.293, 2.297]], "H": [[11.147, 11.476, 1.5], [4.127, 1.48, 2.326], [10.231, 8.993, 4.262], [6.364, 0.027, 1.88], [9.391, 10.118, 8.436], [9.564, 1.539, 0.806], [4.677, 2.914, 7.612], [3.627, 1.418, 6.574], [11.339, 1.415, 5.297], [0.376, 1.362, 7.395], [9.96, 0.505, 4.768], [11.179, 11.49, 3.247], [7.702, 2.572, 2.722], [3.087, 0.911, 3.827], [10.949, 9.503, 2.147], [3.743, 3.037, 4.175], [8.082, 11.794, 5.252], [1.136, 0.94, 1.907], [0.373, 1.721, 3.278], [8.492, 11.574, 1.884], [2.157, 3.063, 2.602], [6.141, 0.051, 3.642], [1.829, 2.315, 5.723], [11.803, 2.103, 1.63], [6.368, 10.423, 2.776], [4.866, 11.345, 2.586], [4.971, 4.851, 1.447], [5.13, 2.063, 4.526], [5.787, 1.918, 2.223], [1.183, 11.675, 4.689], [3.576, 1.177, 0.607], [7.851, 1.3, 3.914], [6.983, 1.649, 5.417], [5.784, 1.855, 6.655]], "Si": [[9.575, 2.919, 4.405], [1.386, 4.109, 3.329], [4.734, 4.364, 7.891], [7.86, 4.067, 0.901], [2.353, 6.204, 3.067], [11.004, 3.81, 10.988], [1.102, 2.747, 10.763], [0.788, 0.525, 10.31], [1.767, 8.817, 5.841], [6.642, 4.9, 10.999], [3.821, 9.761, 9.432], [2.126, 11.368, 8.613], [10.087, 4.511, 1.051], [7.051, 3.986, 6.105], [0.358, 8.852, 2.139], [7.15, 11.484, 11.233], [4.517, 3.495, 1.016], [2.193, 7.082, 7.337], [11.046, 4.158, 3.109], [4.541, 8.181, 3.066], [4.22, 6.111, 4.46], [10.275, 10.047, 10.056], [3.625, 9.723, 4.674], [11.231, 6.038, 10.312], [1.494, 3.76, 5.597], [7.606, 7.976, 10.478], [1.476, 8.886, 10.752], [2.427, 11.522, 3.896], [10.125, 6.782, 1.619], [8.488, 8.478, 1.612], [9.366, 5.871, 5.617], [9.948, 7.268, 7.359], [5.778, 7.541, 5.497], [9.126, 6.503, 9.428], [11.128, 0.455, 7.618], [3.855, 7.277, 8.943], [0.1, 6.513, 8.15], [7.505, 1.921, 11.709], [1.985, 10.435, 1.919], [1.782, 3.4, 8.633], [1.683, 10.982, 11.698], [3.384, 7.56, 11.441], [0.019, 8.865, 8.958], [0.158, 7.359, 0.266], [8.872, 9.326, 7.17], [7.065, 8.568, 8.37], [4.685, 1.322, 9.557], [5.741, 6.998, 11.505], [5.583, 9.851, 5.821], [5.044, 10.379, 11.485], [9.864, 3.248, 7.265], [7.743, 4.656, 8.996], [6.39, 7.404, 1.806], [2.663, 4.107, 11.753], [5.587, 10.272, 8.056], [10.811, 6.322, 3.869], [8.62, 9.725, 11.591], [10.497, 0.388, 9.817], [3.047, 1.489, 7.942], [2.074, 6.11, 0.775], [5.896, 6.75, 7.635], [3.654, 0.252, 11.366], [8.038, 1.548, 7.615], [5.744, 4.415, 4.208], [8.803, 8.952, 3.838], [5.552, 2.89, 10.986], [9.293, 2.371, 10.233], [3.172, 5.224, 6.332], [7.777, 6.94, 4.435], [3.787, 9.188, 1.153], [7.793, 10.351, 5.336], [0.046, 4.258, 7.333], [9.329, 0.845, 2.094], [3.327, 4.942, 9.617], [7.15, 5.417, 2.704], [6.698, 0.142, 8.998], [0.529, 10.35, 7.237], [0.787, 7.64, 4.051]]}}, "structure_relaxed_by_dft": {"cubic_cell_side_angstrom": 11.919, "positions_angstrom": {"C": [[11.133, 0.267, 2.354], [8.462, 1.973, 3.302], [6.48, 5.005, 7.678], [8.621, 3.037, 8.669], [4.74, 2.271, 2.474], [4.767, 2.798, 3.891], [9.756, 1.398, 6.783], [10.266, 1.406, 5.329], [8.95, 4.078, 5.827], [6.79, 2.172, 6.356], [5.93, 11.362, 2.659], [0.259, 1.358, 2.284]], "H": [[11.227, 11.543, 1.465], [4.045, 1.436, 2.398], [10.25, 9.031, 4.272], [6.372, 11.867, 1.802], [9.415, 10.561, 7.919], [9.562, 1.533, 0.801], [4.717, 2.939, 7.597], [3.695, 1.383, 6.555], [11.369, 1.411, 5.354], [0.313, 1.353, 7.506], [9.994, 0.497, 4.783], [11.276, 11.529, 3.217], [7.7, 2.523, 2.75], [3.137, 0.904, 3.976], [10.963, 9.553, 2.116], [3.751, 3.002, 4.245], [8.051, 11.793, 5.226], [1.221, 1.005, 1.898], [0.443, 1.777, 3.275], [8.573, 11.539, 1.928], [2.234, 3.169, 2.526], [6.123, 0.013, 3.568], [1.903, 2.285, 5.611], [11.876, 2.17, 1.613], [6.356, 10.362, 2.744], [4.854, 11.295, 2.504], [4.991, 4.775, 1.485], [5.139, 2.013, 4.557], [5.721, 1.856, 2.228], [1.144, 11.681, 4.662], [3.747, 1.07, 0.633], [7.927, 1.269, 3.948], [7.01, 1.714, 5.391], [5.769, 1.881, 6.602]], "Si": [[9.612, 2.93, 4.424], [1.481, 4.193, 3.302], [4.733, 4.368, 7.936], [7.904, 4.009, 0.925], [2.44, 6.347, 3.026], [10.992, 3.796, 11.006], [1.089, 2.758, 10.731], [0.727, 0.553, 10.3], [1.715, 8.8, 5.867], [6.668, 4.839, 11.035], [3.797, 9.842, 9.336], [2.072, 11.383, 8.61], [10.122, 4.493, 1.083], [7.058, 4.024, 6.128], [0.378, 8.899, 2.114], [7.159, 11.458, 11.179], [4.478, 3.439, 1.04], [2.138, 7.079, 7.396], [11.117, 4.185, 3.13], [4.387, 8.14, 2.948], [4.261, 6.077, 4.555], [10.562, 9.991, 10.544], [3.568, 9.672, 4.658], [11.195, 6.01, 10.282], [1.564, 3.738, 5.56], [7.605, 7.986, 10.497], [0.868, 9.076, 10.888], [2.43, 11.53, 3.928], [10.066, 6.778, 1.653], [8.408, 8.463, 1.65], [9.396, 5.903, 5.646], [9.921, 7.324, 7.425], [5.793, 7.516, 5.543], [9.103, 6.499, 9.432], [11.066, 0.411, 7.636], [3.742, 7.398, 9.04], [0.073, 6.38, 8.138], [7.493, 1.88, 11.733], [2.023, 10.482, 1.915], [1.757, 3.358, 8.594], [1.685, 11.089, 11.713], [3.512, 7.455, 11.413], [11.637, 8.816, 8.847], [0.112, 7.294, 0.302], [8.847, 9.414, 7.151], [7.079, 8.644, 8.407], [4.694, 1.348, 9.521], [5.803, 6.918, 11.558], [5.56, 9.832, 5.753], [5.095, 10.313, 11.368], [9.855, 3.232, 7.282], [7.743, 4.654, 9.021], [6.363, 7.307, 1.862], [2.666, 4.095, 11.721], [5.566, 10.301, 7.978], [10.831, 6.348, 3.873], [8.589, 9.707, 11.659], [10.427, 0.278, 9.84], [3.042, 1.466, 7.896], [2.073, 6.117, 0.717], [5.875, 6.813, 7.714], [3.731, 0.21, 11.341], [8.013, 1.552, 7.602], [5.748, 4.383, 4.216], [8.824, 8.954, 3.83], [5.537, 2.859, 11.014], [9.296, 2.324, 10.254], [3.15, 5.248, 6.395], [7.791, 6.948, 4.456], [3.754, 9.206, 1.008], [7.76, 10.343, 5.279], [0.052, 4.188, 7.249], [9.382, 0.845, 2.111], [3.223, 4.93, 9.562], [7.205, 5.369, 2.748], [6.68, 0.15, 8.945], [0.475, 10.343, 7.249], [0.793, 7.679, 4.029]]}}, "notes_on_the_results": {"known_limit": "A later test found that the cells of amorphous Si₆₃H₂₇C₁₀ at 2.323 g/cm³ (a packing of 104) have partly unmixed. On average, Si is 90% of the atoms in a cell's richer half and 44% in the other, where a random mix would give about 70% and 56%. The means over the cells may therefore depend on their size, and needn't be a uniform film's. "}, "run_times": ["melt and quenches on learned NEPs in LAMMPS, and an anneal on PET-MAD-S 1.6, 6 runs (120 to 126 atoms): 5,907 to 6,972 s each on 4 vCPUs (AMD EPYC).", "r²SCAN+rVV10 relaxation in VASP, 6 runs (120 to 126 atoms): 700 to 1,447 s each on 16 vCPUs (AMD EPYC, Intel Xeon).", "r²SCAN response to a field in VASP, 3 runs (120 to 126 atoms): 1,119 to 2,568 s each on 16 vCPUs (AMD EPYC, Intel Xeon).", "r²SCAN+rVV10 force constants in VASP, 3 runs (120 to 126 atoms): 501 to 949 s each on 16 vCPUs (AMD EPYC, Intel Xeon).", "r²SCAN+rVV10 elastic constants in VASP, 6 runs (120 to 126 atoms): 840 to 1,413 s each on 16 vCPUs (AMD EPYC, Intel Xeon).", "HSE06 levels in VASP, 4 runs (120 to 126 atoms): 104 to 161 s each on 16 vCPUs (AMD EPYC).", "r²SCAN optical spectrum in VASP, 4 runs (120 to 126 atoms): 375 to 673 s each on 16 vCPUs (AMD EPYC).", "r²SCAN response to a field in VASP, with no result: 6,923 s on 16 vCPUs (AMD EPYC)."]}